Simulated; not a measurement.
{"formula": "MgMn2O(PO4)2", "space_group": "Pnma", "property": "orbital make-up of the electronic states", "method": {"name": "r²SCAN+U (U = 1.7 eV on Mn), with Löwdin's projections of the states", "program": "our DFT code", "known_error": "In our tests on eleven compounds of Cr to Ni, VASP's U, which acts on other orbitals than our DFT code's, gave the d states 1 to 9 points more of the valence edge, in one made the lowest empty state another band's, and moved the d states' centre up by up to 0.4 eV and the anion's p down by up to 0.6 in the five where those were compared, while another choice of orbitals often changes a share by 10 to 60% of itself."}, "notes": ["Our DFT code projects the states on free atoms' orbitals, made orthogonal by Löwdin's method, and our own script averages over energy, so counts and shares are approximate.", "A shell's centre is the mean energy of the middle 80% of its filled states, over all its element's atoms, and its marks are the means around their 10% and 90% points. Its count includes its share of the bonds, so a formally empty shell has one too.", "What a shell has below the lowest energy that is counted, as in the 2s bands of N, O and F, is left out, so its count can be short.", "Energies are from the valence-band top, and states are counted down to −12 eV. A shell may have gaps between its marks, so its centre is a mean and needn't be a level. Weight in a distant band can pull a mark far out, and the centre too.", "The U lowers the filled states of the shell that it acts on and raises the empty ones, so these figures depend on its size.", "The shares of the highest filled and the lowest empty state are means over any states that are degenerate with them. Those within 0.3 eV can differ, since a flatter band nearby can outweigh that state.", "The rest of the states lies in shells that aren't named, such as most elements' outer s, or in no orbital, as between the atoms. Most metals' empty p shells aren't projected on, so their neighbours' counts and shares take in part of that weight.", "The remaining notes are on the crystal's structure and ground state.", "In our tests on oxides, the gap in r²SCAN with a U missed measured ones by 0.5 eV on average, and was about as often too wide as too narrow.", "r²SCAN+U can choose the wrong magnetic order, or give one to a crystal that really has none."], "caution": "The crystal's structure or ground state is in some doubt; see the notes after the results.", "values": {"filled_shells": {"Mn 3d": {"electrons_per_atom": 4.9, "centre_eV": -3.79, "lower_mark_eV": -6.4, "upper_mark_eV": -1.1}, "P 3p": {"electrons_per_atom": 1.0, "centre_eV": -6.4, "lower_mark_eV": -7.6, "upper_mark_eV": -3.6}, "O 2p": {"electrons_per_atom": 5.1, "centre_eV": -4.08, "lower_mark_eV": -7.5, "upper_mark_eV": -1.6}}, "shares_within_0.3_eV_of_the_valence_band_top_percent": {"O 2p": 55, "Mn 3d": 40, "the rest": 4}, "shares_within_0.3_eV_of_the_conduction_band_bottom_percent": {"Mn 3d": 60, "O 2p": 29, "P 3p": 1, "the rest": 10}, "shares_of_the_highest_filled_state_percent": {"O 2p": 57, "Mn 3d": 39, "the rest": 4}, "shares_of_the_lowest_empty_state_percent": {"Mn 3d": 63, "O 2p": 24, "P 3p": 2, "the rest": 11}, "other_spins_edge_below_the_valence_band_top_eV": 1.14, "other_spins_edge_above_the_conduction_band_bottom_eV": 2.26, "top_and_bottom_have_opposite_spins": false}, "structure": {"cell": {"a": 14.216, "b": 6.166, "c": 7.303}, "sites": [["Mg", "4c", 0.2248, 0.25, 0.1404], ["Mn", "4a", 0, 0, 0], ["Mn", "4c", 0.1173, 0.25, 0.6446], ["P", "4c", 0.3033, 0.25, 0.5854], ["P", "4c", 0.4277, 0.25, 0.1186], ["O", "4c", -0.0008, 0.25, 0.5331], ["O", "4c", 0.0452, 0.25, 0.8795], ["O", "4c", 0.2408, 0.25, 0.4149], ["O", "4c", 0.2362, 0.25, 0.756], ["O", "4c", 0.4764, 0.25, 0.3059], ["O", "8d", 0.1419, 0.5596, 0.6044], ["O", "8d", 0.1391, 0.5377, 0.0976]], "relaxed_in": "r²SCAN+U (U = 1.7 eV on Mn)", "starting_structure": "a calculated one from the Materials Project"}, "ground_state": {"method": "r²SCAN+U", "program": "our DFT code", "energy_above_hull_meV_per_atom": 47, "magnetic_order": "ferromagnetic", "kind_of_order_is_decided_in_this_method": false}, "notes_on_the_results": {"notes": ["The remaining notes are on the crystal's structure and ground state.", "The magnetic order is undecided, since the lowest states are too close to rank with confidence.", "The electrons with a U may settle in several states, and this is the lowest that a search found in this cell."]}, "run_times": {"this_property": ["Our DFT code, r²SCAN+U single point with density of states (56 atoms, 60 k-points, 288-point k-mesh for the density of states, spin-polarised): 16 min on 16 vCPUs (Intel Xeon)."]}}